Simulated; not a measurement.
{"formula": "BiInSe3", "space_group": "R3m", "property": "point defect", "of": {"defect": "Tb on Bi's site"}, "method": {"name": "r²SCAN+rVV10 supercell at one k-point, searched from several starting structures in PBEsol, corrected for its size, and set against HSE06's band edges, with the 4f electrons of Tb held in the core, as many as Tb³⁺ has", "program": "VASP 6.6.1, with our DFT code for the band edges and the permittivity, and pydefect 0.10.1 for the correction", "known_error": "This sort of defect wasn't checked systematically, but donors' levels deeper than 0.1 eV were 0.4 eV from measured ones on average, and anion vacancies' 0.6 eV; any level at which the 4f shell of Tb gains or loses an electron is missing, and so is any charge that needs one; formation energies were 0.5 eV off for Schottky and Frenkel pairs, nearly all in halides, and a like calculation of neutral oxygen vacancies was 0.8 eV off."}, "notes": ["Charges from +2 to −2 were calculated, in a supercell of 50 atoms whose images lie 10.7 Å apart. There, at one mean-value k-point, away from Γ, VASP relaxed 15 defect structures with PBEsol, and then, with r²SCAN+rVV10, the best at each charge that the defect held. A relaxation stops, often at its first step in the second functional, once it is predicted to gain under 4 meV more in the first or 8 meV in the second, and that gain is counted. One that runs out of steps may have up to 50 meV left. The size correction (after Kumagai and Oba) uses a static permittivity of 13 to 53 by axis.", "The 4f electrons of Tb are held in the core, so any band edge, level or trapping that they would bring is left out.", "The remaining notes are on the crystal's structure and ground state.", "The ground state's two gaps alone don't show whether spin–orbit coupling has inverted the bands.", "Without spin–orbit coupling, the gap in r²SCAN+rVV10 of a compound of Pb, Bi or Po can be far wider than the real one, as it is in PbTe and Bi₂Te₃.", "With spin–orbit coupling a gap in r²SCAN+rVV10 is usually too narrow, unless the bands are inverted, so it needn't be nearer the real one than the gap without."], "caution": "Some of these results are doubtful; see the notes after them.", "structure": {"cell": {"a": 4.046, "c": 28.743}, "sites": [["Bi", "3a", 0, 0, 0], ["In", "3a", 0, 0, 0.2021], ["Se", "3a", 0, 0, 0.3886], ["Se", "3a", 0, 0, 0.5968], ["Se", "3a", 0, 0, 0.8232]], "relaxed_in": "r²SCAN+rVV10", "starting_structure": "a calculated one from the Materials Project"}, "values": {"host_band_gap_eV": 1.22, "stable_charges": [0], "transition_levels": [], "formation_energy_with_fermi_level_at_valence_band_top_eV": {"+2": 1.11, "0": 0.37, "-1": 1.87, "-2": 3.39}, "formation_energy_with_fermi_level_in_mid_gap_eV": 0.37, "growth_for_these_energies": {"favours_the_defect": "most", "chemical_potentials_from_elements_at_0_K_eV": {"Tb": -4.61, "Bi": -0.17}, "in_equilibrium_with": ["solid In₂Se₃ (structure by analogy)", "solid Tb₃InSe₆ (structure by analogy)"]}}, "ground_state": {"method": "r²SCAN+rVV10", "program": "our DFT code", "energy_above_hull_meV_per_atom": 4, "magnetic_order": "none"}, "notes_on_the_results": {"notes": ["Aligned by the mean electrostatic potential, HSE06's valence-band top lies 0.16 eV below r²SCAN+rVV10's, and its conduction-band bottom 0.03 eV above r²SCAN+rVV10's, whose gap is 1.03 eV with the supercell's settings. These values leave out spin–orbit coupling, which narrows the ground state's gap by 0.51 eV. Unless it is said below, a deep level stays put while those edges move, so its depth changes by that edge's shift.", "The defect is neutral at every Fermi level, with no level in the gap. No positive state was found to be stable in the gap (though the crossing (+2/0) lies only 0.37 eV inside the valence band). No negative state was found to be stable in the gap (though the crossing (0/−1) lies only 0.28 eV inside the conduction band).", "At a charge of 0, it has 6 Se at 2.85 to 2.90 Å, where Bi had 6 Se at 2.82 to 3.08 Å.", "At a charge of +2 it or the atoms near it can rearrange, but the best such structure that was found misses being stable by 0.74 eV where it comes nearest: it has 6 Se at 2.76 to 2.89 Å, where Bi had 6 Se at 2.82 to 3.08 Å, and lies 0.5 Å off the site, and 2 Se atoms have moved 0.8 Å off their sites.", "These energies put the crystal 4 meV per atom above its competing phases of other formulas, which is within the functional's error, so it is taken as level with them, which narrows the chemical potentials' range or fixes them.", "At a charge of −1 and −2, where it isn't stable, the last carriers may be the band's own, which only so small a cell holds near the defect. An electron that might trap itself beside it wasn't sought. Only the nearest neighbours are listed, so longer bonds may be left out."]}, "run_times": {"this_property": ["Our DFT code, r²SCAN single point, 2 runs (5 atoms): 8 s (100 k-points) and 16 s (392 k-points) on 4 vCPUs (AMD EPYC).", "Our DFT code, r²SCAN single point with band energies, 3 runs (5 atoms): from 7 s (144 k-points, bands at 4 k-points) to 13 s (100 k-points, bands at 33 k-points) on 4 vCPUs (AMD EPYC), summing to 32 s.", "Our DFT code, HSE06 single point with band energies (5 atoms, 121 k-points, bands at 7 k-points): 2.3 min on 16 vCPUs (AMD EPYC).", "Our DFT code, r²SCAN DFPT Γ-point phonons, permittivity and Born charges with their ground state (5 atoms, 200 k-points, further k-points of its own for the field's response): 36 s on 16 vCPUs (AMD EPYC).", "pydefect, finite-size charge corrections, 17 runs: 1 to 2 s each on 4 vCPUs (AMD EPYC), summing to 29 s.", "Its runs, timed or not, include those on the perfect crystal, and any on an element, but not those behind its hull of competing phases."]}}